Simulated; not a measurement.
{"material": "amorphous Mg₀.₉Hf₀.₁O₀.₆₇N₀.₂₉ on GaN", "family": "amorphous insulators on GaN and silicon carbide", "design": {"channel": "GaN", "host": "Mg", "guest": "Hf", "share": 0.1, "nitrogen": 0.3}, "what": "one periodic stack of amorphous Mg₀.₉Hf₀.₁O₀.₆₇N₀.₂₉ and GaN(0001), with two interfaces", "formula": "Ga120Hf7Mg63H18N142O53", "method": "Quenched from the melt with the learned potential PET-MAD, and partly relaxed in r²SCAN with the channel's inner planes held. The barriers use this stack's line-up, HSE06 edges for the channel, and dielectric-dependent PBE0 edges for the vibrating glass. The channel is two mirrored halves, whose backs are capped with hydrogen and face each other across a gap.", "check_against_measurements": {"summary": "Barriers for holes were compared with 18 photoemission values from three groups, mostly of simple oxides on GaN. A change of insulator within one group's values was 0.63 eV off, against 1.03 eV for predicting no change, but among the metal oxides alone it was hardly better than predicting no change. Barriers for electrons failed the same check (1.6 eV off, no better than no change), and oxynitrides, the interface's own dipole and the other properties are unchecked.", "properties": {"barrier for holes": {"bar": "missed, with an error in a change of 0.63 eV, where 0.5 was allowed and predicting no change gives 1.03", "least_change_taken_as_resolved": "0.65 eV"}}, "failed": {"barrier for electrons": "an error in a change of 1.63 eV, against a bar of 0.50 and 1.60 for predicting no change"}}, "known_limit": "Against 12 measured cases on GaN and SiC, ten of this method's conduction edges were within about 0.8 eV, as often high as low. MgO's was about 3 eV too low, and that of an oxide of Al and Ti 1.5 eV too high. So a change in the barrier for electrons between insulators was no better than predicting none.", "caveats": ["By our own rule, a cell is partly crystallised if its cations' strongest Bragg peak is over half a perfect crystal's. Glassy ones have 0.15 to 0.4 of it, and some lie between.", "The hybrid's gaps of these glasses can miss those of real films by about 2 eV either way. Silica's is 9.9 eV against a measured 8.9 (Afanas'ev and Stesmans, 2000), and MgO's barriers on GaN are 2.3 eV for holes and 0.1 for electrons, against a measured 1.2 and 2.8 (Supardan and colleagues, 2019)."], "why_null": "On GaN, this method put the conduction edge about 3 eV too low for MgO, and 1.5 eV too high for an oxide of Al and Ti, so it gives no barrier for electrons for insulators like those.", "against_photoemission": "This very pair wasn't compared. In the check's MgO on GaN, the insulator's conduction edge over the channel's valence edge is 2.91 eV below one group's measured value, and the barrier for holes is 1.12 eV above one group's measured value. Nitrogen moves the valence edge, and this design may miss by another amount.", "quench_ps": 13.8, "partly_crystallised": false, "strongest_bragg_peak_of_the_cations": 0.329, "barriers_ev": {"electrons": null, "holes": -0.548}, "r2scan_gap_at_one_k_point_ev": 1.089, "largest_force_left_ev_angstrom": 0.036, "structure_from_learned_potential": {"lattice_angstrom": [[9.567, 5.524, 0.0], [-9.567, 5.524, 0.0], [0.0, 0.0, 48.229]], "sites_fractional": [["Ga", 0.9987, 0.5191, 0.5812], ["Ga", 0.1518, 0.8221, 0.5805], ["Ga", 0.0042, 0.007, 0.5833], ["Ga", 0.1703, 0.3425, 0.5808], ["Ga", 0.3301, 0.6704, 0.5801], ["Ga", 0.3356, 0.1681, 0.5866], ["Ga", 0.5037, 0.5021, 0.5743], ["Ga", 0.6723, 0.8397, 0.5815], ["Ga", 0.4918, 0.9971, 0.5869], ["Ga", 0.6657, 0.3392, 0.5843], ["Ga", 0.8512, 0.667, 0.5808], ["Ga", 0.8363, 0.1793, 0.583], ["N", 0.1688, 0.6696, 0.5658], ["N", 0.3252, 0.9966, 0.5711], ["N", 0.1715, 0.1738, 0.5696], ["N", 0.3386, 0.5075, 0.5676], ["N", 0.5017, 0.8358, 0.5694], ["N", 0.4965, 0.3311, 0.5686], ["N", 0.6764, 0.6699, 0.5704], ["N", 0.8376, 0.0099, 0.5692], ["N", 0.6614, 0.1669, 0.5706], ["N", 0.827, 0.4957, 0.5662], ["N", 0.9986, 0.8418, 0.567], ["N", 0.0034, 0.3476, 0.57], ["Ga", 0.1666, 0.6669, 0.5264], ["Ga", 0.3331, 1.0, 0.5294], ["Ga", 0.168, 0.1668, 0.5289], ["Ga", 0.3322, 0.5007, 0.5266], ["Ga", 0.5004, 0.8352, 0.5286], ["Ga", 0.4995, 0.3299, 0.5277], ["Ga", 0.6702, 0.6693, 0.5275], ["Ga", 0.8351, 0.0024, 0.5285], ["Ga", 0.6654, 0.1661, 0.5296], ["Ga", 0.8319, 0.4983, 0.5269], ["Ga", 0.0004, 0.8353, 0.5271], ["Ga", 0.9995, 0.3349, 0.5284], ["N", 0.0, 0.5, 0.5146], ["N", 0.1667, 0.8333, 0.5146], ["N", 0.0, 0.0, 0.5146], ["N", 0.1667, 0.3333, 0.5146], ["N", 0.3333, 0.6667, 0.5146], ["N", 0.3333, 0.1667, 0.5146], ["N", 0.5, 0.5, 0.5146], ["N", 0.6667, 0.8333, 0.5146], ["N", 0.5, 0.0, 0.5146], ["N", 0.6667, 0.3333, 0.5146], ["N", 0.8333, 0.6667, 0.5146], ["N", 0.8333, 0.1667, 0.5146], ["Ga", 0.0, 0.5, 0.4741], ["Ga", 0.1667, 0.8333, 0.4741], ["Ga", 0.0, 0.0, 0.4741], ["Ga", 0.1667, 0.3333, 0.4741], ["Ga", 0.3333, 0.6667, 0.4741], ["Ga", 0.3333, 0.1667, 0.4741], ["Ga", 0.5, 0.5, 0.4741], ["Ga", 0.6667, 0.8333, 0.4741], ["Ga", 0.5, 0.0, 0.4741], ["Ga", 0.6667, 0.3333, 0.4741], ["Ga", 0.8333, 0.6667, 0.4741], ["Ga", 0.8333, 0.1667, 0.4741], ["N", 0.1667, 0.6667, 0.4608], ["N", 0.3333, 1.0, 0.4608], ["N", 0.1667, 0.1667, 0.4608], ["N", 0.3333, 0.5, 0.4608], ["N", 0.5, 0.8333, 0.4608], ["N", 0.5, 0.3333, 0.4608], ["N", 0.6667, 0.6667, 0.4608], ["N", 0.8333, 1.0, 0.4608], ["N", 0.6667, 0.1667, 0.4608], ["N", 0.8333, 0.5, 0.4608], ["N", 0.0, 0.8333, 0.4608], ["N", 1.0, 0.3333, 0.4608], ["Ga", 0.1667, 0.6667, 0.4202], ["Ga", 0.3333, 1.0, 0.4202], ["Ga", 0.1667, 0.1667, 0.4202], ["Ga", 0.3333, 0.5, 0.4202], ["Ga", 0.5, 0.8333, 0.4202], ["Ga", 0.5, 0.3333, 0.4202], ["Ga", 0.6667, 0.6667, 0.4202], ["Ga", 0.8333, 1.0, 0.4202], ["Ga", 0.6667, 0.1667, 0.4202], ["Ga", 0.8333, 0.5, 0.4202], ["Ga", 0.0, 0.8333, 0.4202], ["Ga", 1.0, 0.3333, 0.4202], ["N", 0.0, 0.5, 0.4069], ["N", 0.1667, 0.8333, 0.4069], ["N", 0.0, 0.0, 0.4069], ["N", 0.1667, 0.3333, 0.4069], ["N", 0.3333, 0.6667, 0.4069], ["N", 0.3333, 0.1667, 0.4069], ["N", 0.5, 0.5, 0.4069], ["N", 0.6667, 0.8333, 0.4069], ["N", 0.5, 0.0, 0.4069], ["N", 0.6667, 0.3333, 0.4069], ["N", 0.8333, 0.6667, 0.4069], ["N", 0.8333, 0.1667, 0.4069], ["Ga", 0.0, 0.5, 0.3664], ["Ga", 0.1667, 0.8333, 0.3664], ["Ga", 0.0, 0.0, 0.3664], ["Ga", 0.1667, 0.3333, 0.3664], ["Ga", 0.3333, 0.6667, 0.3664], ["Ga", 0.3333, 0.1667, 0.3664], ["Ga", 0.5, 0.5, 0.3664], ["Ga", 0.6667, 0.8333, 0.3664], ["Ga", 0.5, 0.0, 0.3664], ["Ga", 0.6667, 0.3333, 0.3664], ["Ga", 0.8333, 0.6667, 0.3664], ["Ga", 0.8333, 0.1667, 0.3664], ["N", 0.1667, 0.6667, 0.3531], ["N", 0.3333, 1.0, 0.3531], ["N", 0.1667, 0.1667, 0.3531], ["N", 0.3333, 0.5, 0.3531], ["N", 0.5, 0.8333, 0.3531], ["N", 0.5, 0.3333, 0.3531], ["N", 0.6667, 0.6667, 0.3531], ["N", 0.8333, 1.0, 0.3531], ["N", 0.6667, 0.1667, 0.3531], ["N", 0.8333, 0.5, 0.3531], ["N", 0.0, 0.8333, 0.3531], ["N", 1.0, 0.3333, 0.3531], ["H", 0.3333, 1.0, 0.3319], ["H", 0.1667, 0.1667, 0.3319], ["H", 0.3333, 0.5, 0.3319], ["H", 0.5, 0.8333, 0.3319], ["H", 0.6667, 0.6667, 0.3319], ["H", 0.6667, 0.1667, 0.3319], ["H", 0.8333, 0.5, 0.3319], ["H", 0.0, 0.8333, 0.3319], ["H", 1.0, 0.3333, 0.3319], ["Ga", 0.0014, 0.5026, 0.002], ["Ga", 0.1698, 0.8307, 0.9979], ["Ga", 0.0083, 0.0015, 0.9947], ["Ga", 0.1693, 0.3345, 0.0009], ["Ga", 0.3318, 0.6653, 0.9992], ["Ga", 0.3366, 0.1683, 0.0077], ["Ga", 0.5034, 0.504, 0.0004], ["Ga", 0.6711, 0.8336, 0.0015], ["Ga", 0.5064, 0.0022, 0.0073], ["Ga", 0.6703, 0.3331, 0.9974], ["Ga", 0.8354, 0.6684, 0.9987], ["Ga", 0.8381, 0.1692, 0.996], ["N", 0.1698, 0.6691, 0.0139], ["N", 0.3362, 0.9997, 0.0134], ["N", 0.1681, 0.166, 0.0133], ["N", 0.3363, 0.5015, 0.0135], ["N", 0.5009, 0.8324, 0.0135], ["N", 0.5031, 0.3359, 0.0134], ["N", 0.6695, 0.6658, 0.0139], ["N", 0.841, 0.0041, 0.0116], ["N", 0.6733, 0.1683, 0.0133], ["N", 0.832, 0.5009, 0.0133], ["N", 0.0047, 0.8352, 0.0117], ["N", 0.0011, 0.3323, 0.0132], ["Ga", 0.1671, 0.667, 0.0539], ["Ga", 0.3317, 0.9977, 0.0554], ["Ga", 0.1637, 0.1658, 0.0544], ["Ga", 0.3337, 0.5003, 0.0538], ["Ga", 0.5, 0.8309, 0.0547], ["Ga", 0.503, 0.3361, 0.0545], ["Ga", 0.6679, 0.6665, 0.0541], ["Ga", 0.8357, 0.002, 0.0525], ["Ga", 0.6707, 0.1696, 0.0542], ["Ga", 0.8332, 0.501, 0.0535], ["Ga", 0.0001, 0.8338, 0.0525], ["Ga", 0.9993, 0.3326, 0.0536], ["N", 0.0, 0.5, 0.0671], ["N", 0.1667, 0.8333, 0.0671], ["N", 0.0, 0.0, 0.0671], ["N", 0.1667, 0.3333, 0.0671], ["N", 0.3333, 0.6667, 0.0671], ["N", 0.3333, 0.1667, 0.0671], ["N", 0.5, 0.5, 0.0671], ["N", 0.6667, 0.8333, 0.0671], ["N", 0.5, 0.0, 0.0671], ["N", 0.6667, 0.3333, 0.0671], ["N", 0.8333, 0.6667, 0.0671], ["N", 0.8333, 0.1667, 0.0671], ["Ga", 0.0, 0.5, 0.1077], ["Ga", 0.1667, 0.8333, 0.1077], ["Ga", 0.0, 0.0, 0.1077], ["Ga", 0.1667, 0.3333, 0.1077], ["Ga", 0.3333, 0.6667, 0.1077], ["Ga", 0.3333, 0.1667, 0.1077], ["Ga", 0.5, 0.5, 0.1077], ["Ga", 0.6667, 0.8333, 0.1077], ["Ga", 0.5, 0.0, 0.1077], ["Ga", 0.6667, 0.3333, 0.1077], ["Ga", 0.8333, 0.6667, 0.1077], ["Ga", 0.8333, 0.1667, 0.1077], ["N", 0.1667, 0.6667, 0.121], ["N", 0.3333, 1.0, 0.121], ["N", 0.1667, 0.1667, 0.121], ["N", 0.3333, 0.5, 0.121], ["N", 0.5, 0.8333, 0.121], ["N", 0.5, 0.3333, 0.121], ["N", 0.6667, 0.6667, 0.121], ["N", 0.8333, 1.0, 0.121], ["N", 0.6667, 0.1667, 0.121], ["N", 0.8333, 0.5, 0.121], ["N", 0.0, 0.8333, 0.121], ["N", 1.0, 0.3333, 0.121], ["Ga", 0.1667, 0.6667, 0.1616], ["Ga", 0.3333, 1.0, 0.1616], ["Ga", 0.1667, 0.1667, 0.1616], ["Ga", 0.3333, 0.5, 0.1616], ["Ga", 0.5, 0.8333, 0.1616], ["Ga", 0.5, 0.3333, 0.1616], ["Ga", 0.6667, 0.6667, 0.1616], ["Ga", 0.8333, 1.0, 0.1616], ["Ga", 0.6667, 0.1667, 0.1616], ["Ga", 0.8333, 0.5, 0.1616], ["Ga", 0.0, 0.8333, 0.1616], ["Ga", 1.0, 0.3333, 0.1616], ["N", 0.0, 0.5, 0.1748], ["N", 0.1667, 0.8333, 0.1748], ["N", 0.0, 0.0, 0.1748], ["N", 0.1667, 0.3333, 0.1748], ["N", 0.3333, 0.6667, 0.1748], ["N", 0.3333, 0.1667, 0.1748], ["N", 0.5, 0.5, 0.1748], ["N", 0.6667, 0.8333, 0.1748], ["N", 0.5, 0.0, 0.1748], ["N", 0.6667, 0.3333, 0.1748], ["N", 0.8333, 0.6667, 0.1748], ["N", 0.8333, 0.1667, 0.1748], ["Ga", 0.0, 0.5, 0.2154], ["Ga", 0.1667, 0.8333, 0.2154], ["Ga", 0.0, 0.0, 0.2154], ["Ga", 0.1667, 0.3333, 0.2154], ["Ga", 0.3333, 0.6667, 0.2154], ["Ga", 0.3333, 0.1667, 0.2154], ["Ga", 0.5, 0.5, 0.2154], ["Ga", 0.6667, 0.8333, 0.2154], ["Ga", 0.5, 0.0, 0.2154], ["Ga", 0.6667, 0.3333, 0.2154], ["Ga", 0.8333, 0.6667, 0.2154], ["Ga", 0.8333, 0.1667, 0.2154], ["N", 0.1667, 0.6667, 0.2287], ["N", 0.3333, 1.0, 0.2287], ["N", 0.1667, 0.1667, 0.2287], ["N", 0.3333, 0.5, 0.2287], ["N", 0.5, 0.8333, 0.2287], ["N", 0.5, 0.3333, 0.2287], ["N", 0.6667, 0.6667, 0.2287], ["N", 0.8333, 1.0, 0.2287], ["N", 0.6667, 0.1667, 0.2287], ["N", 0.8333, 0.5, 0.2287], ["N", 0.0, 0.8333, 0.2287], ["N", 1.0, 0.3333, 0.2287], ["H", 0.3333, 1.0, 0.2498], ["H", 0.1667, 0.1667, 0.2498], ["H", 0.3333, 0.5, 0.2498], ["H", 0.5, 0.8333, 0.2498], ["H", 0.6667, 0.6667, 0.2498], ["H", 0.6667, 0.1667, 0.2498], ["H", 0.8333, 0.5, 0.2498], ["H", 0.0, 0.8333, 0.2498], ["H", 1.0, 0.3333, 0.2498], ["Mg", 0.3286, 0.8082, 0.94], ["N", 0.065, 0.025, 0.8606], ["Mg", 0.5516, 0.1821, 0.7912], ["O", 0.0724, 0.0712, 0.7876], ["Mg", 0.4412, 0.0279, 0.7241], ["Mg", 0.0403, 0.5972, 0.6953], ["O", 0.4796, 0.6345, 0.9134], ["O", 0.9902, 0.4566, 0.8075], ["Mg", 0.3982, 0.737, 0.6945], ["O", 0.9087, 0.2369, 0.7643], ["Hf", 0.1528, 0.8888, 0.7079], ["Mg", 0.8086, 0.3269, 0.884], ["Mg", 0.01, 0.6885, 0.7534], ["O", 0.5798, 0.883, 0.8629], ["Mg", 0.5562, 0.3729, 0.7462], ["O", 0.7523, 0.8727, 0.914], ["Mg", 0.337, 0.2358, 0.7026], ["O", 0.0656, 0.7725, 0.8418], ["Mg", 0.6594, 0.1742, 0.6326], ["N", 0.0254, 0.0079, 0.9556], ["Mg", 0.3762, 0.8308, 0.8624], ["Mg", 0.4872, 0.8088, 0.6323], ["Hf", 0.6793, 0.6212, 0.7857], ["Mg", 0.836, 0.991, 0.9471], ["Mg", 0.7768, 0.5879, 0.6917], ["Mg", 0.0687, 0.3298, 0.8719], ["Mg", 0.0873, 0.6078, 0.8333], ["N", 0.483, 0.9871, 0.6263], ["O", 0.0421, 0.0134, 0.7225], ["O", 0.9946, 0.4995, 0.9641], ["O", 0.2018, 0.3649, 0.6187], ["O", 0.5044, 0.9751, 0.927], ["O", 0.8105, 0.9651, 0.6722], ["N", 0.626, 0.4136, 0.7925], ["O", 0.392, 0.735, 0.7684], ["Mg", 0.9311, 0.8339, 0.8352], ["O", 0.0483, 0.535, 0.7437], ["O", 0.5079, 0.6074, 0.8179], ["Mg", 0.0875, 0.6185, 0.8973], ["O", 0.8666, 0.1033, 0.8202], ["Mg", 0.5178, 0.3468, 0.6466], ["O", 0.2568, 0.4432, 0.7882], ["N", 0.584, 0.5919, 0.7484], ["N", 0.324, 0.5543, 0.7191], ["N", 0.4798, 0.673, 0.6642], ["Mg", 0.2521, 0.9307, 0.8304], ["Hf", 0.6987, 0.0709, 0.7483], ["O", 0.1918, 0.8396, 0.9603], ["N", 0.8431, 0.1753, 0.9557], ["Mg", 0.341, 0.016, 0.65], ["Mg", 0.4797, 0.5418, 0.698], ["Mg", 0.4313, 0.08, 0.9024], ["N", 0.6546, 0.3183, 0.9599], ["O", 0.7672, 0.9242, 0.7538], ["N", 0.3271, 0.2527, 0.7461], ["O", 0.8534, 0.4653, 0.6795], ["O", 0.6771, 0.213, 0.8265], ["Mg", 0.6712, 0.0079, 0.6853], ["O", 0.6843, 0.5298, 0.9142], ["Mg", 0.1552, 0.6878, 0.6397], ["Mg", 0.9076, 0.324, 0.6667], ["N", 0.6755, 0.3632, 0.6226], ["Mg", 0.2529, 0.6781, 0.7387], ["N", 0.3574, 0.2264, 0.914], ["N", 0.5553, 0.9241, 0.7192], ["O", 0.503, 0.5062, 0.961], ["Mg", 0.3616, 0.6401, 0.8031], ["O", 0.7902, 0.766, 0.8654], ["Mg", 0.8287, 0.6382, 0.8848], ["Mg", 0.1187, 0.89, 0.8774], ["Hf", 0.6556, 0.6774, 0.9353], ["O", 0.2323, 0.752, 0.7012], ["Mg", 0.299, 0.5617, 0.8901], ["Hf", 0.1759, 0.1927, 0.6375], ["O", 0.8751, 0.7196, 0.771], ["N", 0.9546, 0.7219, 0.7133], ["O", 0.843, 0.1901, 0.622], ["Mg", 0.8549, 0.2609, 0.805], ["Mg", 0.0652, 0.1462, 0.8272], ["N", 0.2338, 0.8902, 0.7476], ["Mg", 0.6874, 0.762, 0.6555], ["Mg", 0.2424, 0.0609, 0.7708], ["N", 0.5537, 0.4074, 0.6896], ["O", 0.1662, 0.3949, 0.9118], ["O", 0.3014, 0.7356, 0.9003], ["O", 0.9583, 0.2674, 0.7039], ["Mg", 0.337, 0.5085, 0.9439], ["O", 0.6746, 0.8455, 0.6198], ["N", 0.0096, 0.0068, 0.6227], ["O", 0.3559, 0.0471, 0.7999], ["Mg", 0.2842, 0.5246, 0.6445], ["Mg", 0.8398, 0.0196, 0.6328], ["Mg", 0.183, 0.1828, 0.9372], ["O", 0.8683, 0.1866, 0.8767], ["O", 0.1323, 0.531, 0.8662], ["Mg", 0.721, 0.0781, 0.848], ["Hf", 0.0098, 0.3582, 0.9416], ["Mg", 0.9859, 0.1007, 0.6932], ["Mg", 0.0826, 0.433, 0.7766], ["O", 0.0119, 0.7454, 0.9054], ["Mg", 0.5049, 0.3411, 0.9438], ["N", 0.347, 0.1843, 0.6266], ["Mg", 0.6592, 0.2977, 0.6944], ["Mg", 0.5507, 0.3615, 0.8906], ["Mg", 0.8618, 0.9782, 0.7903], ["O", 0.8072, 0.6827, 0.6548], ["Mg", 0.561, 0.8532, 0.9051], ["O", 0.1757, 0.3384, 0.9623], ["O", 0.322, 0.9739, 0.8694], ["Mg", 0.6408, 0.756, 0.8423], ["N", 0.9976, 0.6643, 0.6105], ["Mg", 0.3741, 0.8885, 0.7834], ["O", 0.3039, 0.7694, 0.8228], ["N", 0.4747, 0.3349, 0.8517], ["O", 0.9304, 0.4425, 0.9139], ["Mg", 0.0245, 0.8278, 0.9437], ["O", 0.3303, 0.6612, 0.9618], ["O", 0.8334, 0.6721, 0.9593], ["O", 0.6735, 0.8202, 0.9641], ["O", 0.7023, 0.1812, 0.6713], ["O", 0.7741, 0.8053, 0.8111], ["N", 0.1851, 0.2455, 0.6774], ["O", 0.2042, 0.3165, 0.8478], ["Mg", 0.3609, 0.4599, 0.7533], ["Mg", 0.106, 0.1696, 0.7514], ["O", 0.6249, 0.2328, 0.8995], ["Mg", 0.8776, 0.9618, 0.8811], ["O", 0.2994, 0.6685, 0.6182], ["Mg", 0.8206, 0.4941, 0.9424], ["Mg", 0.8778, 0.8344, 0.7379], ["Mg", 0.9894, 0.8286, 0.6397], ["Mg", 0.3735, 0.4063, 0.824], ["Mg", 0.8883, 0.3492, 0.7336], ["Mg", 0.5526, 0.7631, 0.7453], ["Mg", 0.6611, 0.1662, 0.9373], ["Hf", 0.6535, 0.3803, 0.8336], ["O", 0.3499, 0.0657, 0.6924], ["Mg", 0.1627, 0.4028, 0.6969], ["O", 0.153, 0.8493, 0.6587], ["N", 0.6587, 0.2379, 0.7356], ["O", 0.1126, 0.509, 0.6647], ["O", 0.5825, 0.0278, 0.7804], ["Mg", 0.2719, 0.2053, 0.8705], ["O", 0.8024, 0.4802, 0.8622], ["Mg", 0.8302, 0.5306, 0.6393]]}, "structure_after_r2scan": {"lattice_angstrom": [[9.567, 5.524, 0.0], [-9.567, 5.524, 0.0], [0.0, 0.0, 48.229]], "sites_fractional": [["Ga", 0.997, 0.5169, 0.5818], ["Ga", 0.1505, 0.8194, 0.5812], ["Ga", 0.0011, 0.0026, 0.5831], ["Ga", 0.168, 0.3393, 0.581], ["Ga", 0.3265, 0.6673, 0.5806], ["Ga", 0.3338, 0.1651, 0.5864], ["Ga", 0.502, 0.4997, 0.575], ["Ga", 0.6692, 0.8364, 0.5814], ["Ga", 0.4885, 0.9932, 0.5866], ["Ga", 0.6641, 0.3359, 0.5841], ["Ga", 0.8488, 0.6636, 0.5813], ["Ga", 0.8341, 0.1757, 0.5831], ["N", 0.1663, 0.6673, 0.5659], ["N", 0.323, 0.9941, 0.5707], ["N", 0.169, 0.1709, 0.5694], ["N", 0.3364, 0.505, 0.5679], ["N", 0.4986, 0.8319, 0.5692], ["N", 0.495, 0.3293, 0.5685], ["N", 0.6746, 0.6675, 0.5702], ["N", 0.8349, 0.0065, 0.5691], ["N", 0.6601, 0.1638, 0.5702], ["N", 0.8261, 0.4938, 0.5662], ["N", 0.9972, 0.8376, 0.5672], ["N", 0.0015, 0.3449, 0.5701], ["Ga", 0.1663, 0.6668, 0.5267], ["Ga", 0.3323, 0.9993, 0.5295], ["Ga", 0.1678, 0.1665, 0.529], ["Ga", 0.3322, 0.5007, 0.527], ["Ga", 0.4998, 0.8347, 0.5287], ["Ga", 0.4993, 0.3299, 0.5279], ["Ga", 0.67, 0.6688, 0.5278], ["Ga", 0.8346, 0.0021, 0.5286], ["Ga", 0.6652, 0.1656, 0.5296], ["Ga", 0.832, 0.4983, 0.5271], ["Ga", 0.0003, 0.8347, 0.5274], ["Ga", 0.9992, 0.3349, 0.5288], ["N", 0.0, 0.5, 0.5146], ["N", 0.1667, 0.8333, 0.5146], ["N", 0.0, 0.0, 0.5146], ["N", 0.1667, 0.3333, 0.5146], ["N", 0.3333, 0.6667, 0.5146], ["N", 0.3333, 0.1667, 0.5146], ["N", 0.5, 0.5, 0.5146], ["N", 0.6667, 0.8333, 0.5146], ["N", 0.5, 0.0, 0.5146], ["N", 0.6667, 0.3333, 0.5146], ["N", 0.8333, 0.6667, 0.5146], ["N", 0.8333, 0.1667, 0.5146], ["Ga", 0.0, 0.5, 0.4741], ["Ga", 0.1667, 0.8333, 0.4741], ["Ga", 0.0, 0.0, 0.4741], ["Ga", 0.1667, 0.3333, 0.4741], ["Ga", 0.3333, 0.6667, 0.4741], ["Ga", 0.3333, 0.1667, 0.4741], ["Ga", 0.5, 0.5, 0.4741], ["Ga", 0.6667, 0.8333, 0.4741], ["Ga", 0.5, 0.0, 0.4741], ["Ga", 0.6667, 0.3333, 0.4741], ["Ga", 0.8333, 0.6667, 0.4741], ["Ga", 0.8333, 0.1667, 0.4741], ["N", 0.1667, 0.6667, 0.4608], ["N", 0.3333, 1.0, 0.4608], ["N", 0.1667, 0.1667, 0.4608], ["N", 0.3333, 0.5, 0.4608], ["N", 0.5, 0.8333, 0.4608], ["N", 0.5, 0.3333, 0.4608], ["N", 0.6667, 0.6667, 0.4608], ["N", 0.8333, 1.0, 0.4608], ["N", 0.6667, 0.1667, 0.4608], ["N", 0.8333, 0.5, 0.4608], ["N", 0.0, 0.8333, 0.4608], ["N", 1.0, 0.3333, 0.4608], ["Ga", 0.1667, 0.6667, 0.4202], ["Ga", 0.3333, 1.0, 0.4202], ["Ga", 0.1667, 0.1667, 0.4202], ["Ga", 0.3333, 0.5, 0.4202], ["Ga", 0.5, 0.8333, 0.4202], ["Ga", 0.5, 0.3333, 0.4202], ["Ga", 0.6667, 0.6667, 0.4202], ["Ga", 0.8333, 1.0, 0.4202], ["Ga", 0.6667, 0.1667, 0.4202], ["Ga", 0.8333, 0.5, 0.4202], ["Ga", 0.0, 0.8333, 0.4202], ["Ga", 1.0, 0.3333, 0.4202], ["N", 0.0, 0.5, 0.4069], ["N", 0.1667, 0.8333, 0.4069], ["N", 0.0, 0.0, 0.4069], ["N", 0.1667, 0.3333, 0.4069], ["N", 0.3333, 0.6667, 0.4069], ["N", 0.3333, 0.1667, 0.4069], ["N", 0.5, 0.5, 0.4069], ["N", 0.6667, 0.8333, 0.4069], ["N", 0.5, 0.0, 0.4069], ["N", 0.6667, 0.3333, 0.4069], ["N", 0.8333, 0.6667, 0.4069], ["N", 0.8333, 0.1667, 0.4069], ["Ga", 0.0, 0.5, 0.3664], ["Ga", 0.1667, 0.8333, 0.3664], ["Ga", 0.0, 0.0, 0.3664], ["Ga", 0.1667, 0.3333, 0.3664], ["Ga", 0.3333, 0.6667, 0.3664], ["Ga", 0.3333, 0.1667, 0.3664], ["Ga", 0.5, 0.5, 0.3664], ["Ga", 0.6667, 0.8333, 0.3664], ["Ga", 0.5, 0.0, 0.3664], ["Ga", 0.6667, 0.3333, 0.3664], ["Ga", 0.8333, 0.6667, 0.3664], ["Ga", 0.8333, 0.1667, 0.3664], ["N", 0.1667, 0.6667, 0.3531], ["N", 0.3333, 1.0, 0.3531], ["N", 0.1667, 0.1667, 0.3531], ["N", 0.3333, 0.5, 0.3531], ["N", 0.5, 0.8333, 0.3531], ["N", 0.5, 0.3333, 0.3531], ["N", 0.6667, 0.6667, 0.3531], ["N", 0.8333, 1.0, 0.3531], ["N", 0.6667, 0.1667, 0.3531], ["N", 0.8333, 0.5, 0.3531], ["N", 0.0, 0.8333, 0.3531], ["N", 1.0, 0.3333, 0.3531], ["H", 0.3333, 1.0, 0.3319], ["H", 0.1667, 0.1667, 0.3319], ["H", 0.3333, 0.5, 0.3319], ["H", 0.5, 0.8333, 0.3319], ["H", 0.6667, 0.6667, 0.3319], ["H", 0.6667, 0.1667, 0.3319], ["H", 0.8333, 0.5, 0.3319], ["H", 0.0, 0.8333, 0.3319], ["H", 1.0, 0.3333, 0.3319], ["Ga", 0.0002, 0.5001, 0.0015], ["Ga", 0.1673, 0.828, 0.9976], ["Ga", 0.0068, 0.9995, 0.994], ["Ga", 0.1678, 0.3329, 0.0009], ["Ga", 0.3305, 0.6635, 0.9992], ["Ga", 0.3355, 0.1669, 0.0064], ["Ga", 0.502, 0.5014, 0.0002], ["Ga", 0.6692, 0.8305, 0.0012], ["Ga", 0.5049, 0.0009, 0.0064], ["Ga", 0.6681, 0.3302, 0.9972], ["Ga", 0.8333, 0.6657, 0.9983], ["Ga", 0.8356, 0.1656, 0.9959], ["N", 0.1682, 0.6669, 0.0138], ["N", 0.3344, 0.9978, 0.013], ["N", 0.167, 0.1644, 0.013], ["N", 0.3353, 0.4998, 0.0135], ["N", 0.4998, 0.831, 0.0133], ["N", 0.5019, 0.3342, 0.0135], ["N", 0.6682, 0.6634, 0.0139], ["N", 0.8389, 0.0011, 0.0116], ["N", 0.672, 0.1662, 0.0134], ["N", 0.8316, 0.4993, 0.0131], ["N", 0.0029, 0.833, 0.0115], ["N", 0.9995, 0.3303, 0.0132], ["Ga", 0.1666, 0.6667, 0.0537], ["Ga", 0.3316, 0.9978, 0.0549], ["Ga", 0.1638, 0.1656, 0.0539], ["Ga", 0.3336, 0.5, 0.0537], ["Ga", 0.4999, 0.8311, 0.0543], ["Ga", 0.5024, 0.3356, 0.0542], ["Ga", 0.6678, 0.6661, 0.0538], ["Ga", 0.8355, 0.0016, 0.0522], ["Ga", 0.6703, 0.1691, 0.0539], ["Ga", 0.833, 0.5008, 0.0532], ["Ga", 0.9997, 0.8335, 0.0522], ["Ga", 0.999, 0.3324, 0.0534], ["N", 0.0, 0.5, 0.0671], ["N", 0.1667, 0.8333, 0.0671], ["N", 0.0, 0.0, 0.0671], ["N", 0.1667, 0.3333, 0.0671], ["N", 0.3333, 0.6667, 0.0671], ["N", 0.3333, 0.1667, 0.0671], ["N", 0.5, 0.5, 0.0671], ["N", 0.6667, 0.8333, 0.0671], ["N", 0.5, 0.0, 0.0671], ["N", 0.6667, 0.3333, 0.0671], ["N", 0.8333, 0.6667, 0.0671], ["N", 0.8333, 0.1667, 0.0671], ["Ga", 0.0, 0.5, 0.1077], ["Ga", 0.1667, 0.8333, 0.1077], ["Ga", 0.0, 0.0, 0.1077], ["Ga", 0.1667, 0.3333, 0.1077], ["Ga", 0.3333, 0.6667, 0.1077], ["Ga", 0.3333, 0.1667, 0.1077], ["Ga", 0.5, 0.5, 0.1077], ["Ga", 0.6667, 0.8333, 0.1077], ["Ga", 0.5, 0.0, 0.1077], ["Ga", 0.6667, 0.3333, 0.1077], ["Ga", 0.8333, 0.6667, 0.1077], ["Ga", 0.8333, 0.1667, 0.1077], ["N", 0.1667, 0.6667, 0.121], ["N", 0.3333, 1.0, 0.121], ["N", 0.1667, 0.1667, 0.121], ["N", 0.3333, 0.5, 0.121], ["N", 0.5, 0.8333, 0.121], ["N", 0.5, 0.3333, 0.121], ["N", 0.6667, 0.6667, 0.121], ["N", 0.8333, 1.0, 0.121], ["N", 0.6667, 0.1667, 0.121], ["N", 0.8333, 0.5, 0.121], ["N", 0.0, 0.8333, 0.121], ["N", 1.0, 0.3333, 0.121], ["Ga", 0.1667, 0.6667, 0.1616], ["Ga", 0.3333, 1.0, 0.1616], ["Ga", 0.1667, 0.1667, 0.1616], ["Ga", 0.3333, 0.5, 0.1616], ["Ga", 0.5, 0.8333, 0.1616], ["Ga", 0.5, 0.3333, 0.1616], ["Ga", 0.6667, 0.6667, 0.1616], ["Ga", 0.8333, 1.0, 0.1616], ["Ga", 0.6667, 0.1667, 0.1616], ["Ga", 0.8333, 0.5, 0.1616], ["Ga", 0.0, 0.8333, 0.1616], ["Ga", 1.0, 0.3333, 0.1616], ["N", 0.0, 0.5, 0.1748], ["N", 0.1667, 0.8333, 0.1748], ["N", 0.0, 0.0, 0.1748], ["N", 0.1667, 0.3333, 0.1748], ["N", 0.3333, 0.6667, 0.1748], ["N", 0.3333, 0.1667, 0.1748], ["N", 0.5, 0.5, 0.1748], ["N", 0.6667, 0.8333, 0.1748], ["N", 0.5, 0.0, 0.1748], ["N", 0.6667, 0.3333, 0.1748], ["N", 0.8333, 0.6667, 0.1748], ["N", 0.8333, 0.1667, 0.1748], ["Ga", 0.0, 0.5, 0.2154], ["Ga", 0.1667, 0.8333, 0.2154], ["Ga", 0.0, 0.0, 0.2154], ["Ga", 0.1667, 0.3333, 0.2154], ["Ga", 0.3333, 0.6667, 0.2154], ["Ga", 0.3333, 0.1667, 0.2154], ["Ga", 0.5, 0.5, 0.2154], ["Ga", 0.6667, 0.8333, 0.2154], ["Ga", 0.5, 0.0, 0.2154], ["Ga", 0.6667, 0.3333, 0.2154], ["Ga", 0.8333, 0.6667, 0.2154], ["Ga", 0.8333, 0.1667, 0.2154], ["N", 0.1667, 0.6667, 0.2287], ["N", 0.3333, 1.0, 0.2287], ["N", 0.1667, 0.1667, 0.2287], ["N", 0.3333, 0.5, 0.2287], ["N", 0.5, 0.8333, 0.2287], ["N", 0.5, 0.3333, 0.2287], ["N", 0.6667, 0.6667, 0.2287], ["N", 0.8333, 1.0, 0.2287], ["N", 0.6667, 0.1667, 0.2287], ["N", 0.8333, 0.5, 0.2287], ["N", 0.0, 0.8333, 0.2287], ["N", 1.0, 0.3333, 0.2287], ["H", 0.3333, 1.0, 0.2498], ["H", 0.1667, 0.1667, 0.2498], ["H", 0.3333, 0.5, 0.2498], ["H", 0.5, 0.8333, 0.2498], ["H", 0.6667, 0.6667, 0.2498], ["H", 0.6667, 0.1667, 0.2498], ["H", 0.8333, 0.5, 0.2498], ["H", 0.0, 0.8333, 0.2498], ["H", 1.0, 0.3333, 0.2498], ["Mg", 0.3177, 0.7967, 0.9391], ["N", 0.0569, 0.0105, 0.8604], ["Mg", 0.5375, 0.1591, 0.7925], ["O", 0.0641, 0.0528, 0.7873], ["Mg", 0.4342, 0.0132, 0.7238], ["Mg", 0.0278, 0.5758, 0.6971], ["O", 0.4714, 0.6231, 0.9133], ["O", 0.9819, 0.4445, 0.8059], ["Mg", 0.3928, 0.7243, 0.6941], ["O", 0.8951, 0.2194, 0.7638], ["Hf", 0.1444, 0.8733, 0.707], ["Mg", 0.8005, 0.3104, 0.8837], ["Mg", 0.0018, 0.6728, 0.7528], ["O", 0.5698, 0.8675, 0.8624], ["Mg", 0.5442, 0.3501, 0.7479], ["O", 0.7448, 0.8634, 0.9136], ["Mg", 0.3316, 0.2228, 0.7022], ["O", 0.0528, 0.7525, 0.8428], ["Mg", 0.6527, 0.1655, 0.6323], ["N", 0.0229, 0.0049, 0.955], ["Mg", 0.3659, 0.8129, 0.8618], ["Mg", 0.4812, 0.802, 0.6324], ["Hf", 0.6706, 0.6032, 0.7852], ["Mg", 0.831, 0.9831, 0.9466], ["Mg", 0.7674, 0.5736, 0.6915], ["Mg", 0.0581, 0.309, 0.8709], ["Mg", 0.0786, 0.5911, 0.8326], ["N", 0.4758, 0.9795, 0.6256], ["O", 0.0341, 0.9969, 0.7224], ["O", 0.9907, 0.4911, 0.9638], ["O", 0.1978, 0.3574, 0.6188], ["O", 0.4952, 0.9619, 0.9268], ["O", 0.8034, 0.9523, 0.672], ["N", 0.6144, 0.3944, 0.7919], ["O", 0.3775, 0.7131, 0.7681], ["Mg", 0.921, 0.8183, 0.8356], ["O", 0.0357, 0.5163, 0.7413], ["O", 0.497, 0.5889, 0.8175], ["Mg", 0.0756, 0.6042, 0.8958], ["O", 0.8607, 0.0895, 0.8197], ["Mg", 0.5143, 0.342, 0.646], ["O", 0.2431, 0.4214, 0.787], ["N", 0.5745, 0.5742, 0.7483], ["N", 0.3152, 0.5377, 0.7182], ["N", 0.4722, 0.6603, 0.6632], ["Mg", 0.2389, 0.9114, 0.8304], ["Hf", 0.6864, 0.0512, 0.749], ["O", 0.1854, 0.8326, 0.9601], ["N", 0.8367, 0.1668, 0.9557], ["Mg", 0.3371, 0.0102, 0.6501], ["Mg", 0.4718, 0.5272, 0.6973], ["Mg", 0.4236, 0.0681, 0.9019], ["N", 0.6482, 0.3093, 0.9599], ["O", 0.757, 0.9065, 0.7538], ["N", 0.3185, 0.2343, 0.7457], ["O", 0.8434, 0.4501, 0.6794], ["O", 0.67, 0.1979, 0.8265], ["Mg", 0.6686, 0.9992, 0.6863], ["O", 0.6746, 0.5171, 0.9145], ["Mg", 0.1498, 0.6811, 0.642], ["Mg", 0.8982, 0.3099, 0.6664], ["N", 0.672, 0.3559, 0.6222], ["Mg", 0.2444, 0.6636, 0.7375], ["N", 0.3536, 0.2179, 0.9132], ["N", 0.5451, 0.9054, 0.7192], ["O", 0.4989, 0.5002, 0.9611], ["Mg", 0.3475, 0.6171, 0.8026], ["O", 0.7786, 0.7525, 0.8656], ["Mg", 0.8191, 0.6251, 0.8845], ["Mg", 0.1092, 0.8761, 0.8776], ["Hf", 0.6502, 0.67, 0.9347], ["O", 0.2219, 0.735, 0.699], ["Mg", 0.2867, 0.5423, 0.8897], ["Hf", 0.1704, 0.1836, 0.6372], ["O", 0.8662, 0.7027, 0.7705], ["N", 0.9468, 0.7074, 0.7127], ["O", 0.838, 0.182, 0.622], ["Mg", 0.8483, 0.2472, 0.8043], ["Mg", 0.0599, 0.1306, 0.8262], ["N", 0.2254, 0.8696, 0.7468], ["Mg", 0.6802, 0.7509, 0.6553], ["Mg", 0.2327, 0.0401, 0.7698], ["N", 0.5456, 0.3945, 0.6883], ["O", 0.1544, 0.3702, 0.9113], ["O", 0.2883, 0.7163, 0.9], ["O", 0.9474, 0.2497, 0.703], ["Mg", 0.3341, 0.5044, 0.9444], ["O", 0.6689, 0.8389, 0.6195], ["N", 0.0033, 0.9981, 0.6223], ["O", 0.3416, 0.0246, 0.7997], ["Mg", 0.2767, 0.5167, 0.6445], ["Mg", 0.8337, 0.0109, 0.633], ["Mg", 0.178, 0.182, 0.9352], ["O", 0.8574, 0.166, 0.8765], ["O", 0.118, 0.5098, 0.8658], ["Mg", 0.7123, 0.0611, 0.847], ["Hf", 0.0028, 0.3475, 0.9413], ["Mg", 0.979, 0.0851, 0.6932], ["Mg", 0.0722, 0.417, 0.7748], ["O", 0.0015, 0.7315, 0.9056], ["Mg", 0.5033, 0.3374, 0.9425], ["N", 0.3438, 0.1787, 0.6263], ["Mg", 0.6465, 0.2815, 0.694], ["Mg", 0.5467, 0.3482, 0.8895], ["Mg", 0.8536, 0.9603, 0.7901], ["O", 0.7997, 0.6711, 0.6544], ["Mg", 0.5525, 0.8418, 0.9045], ["O", 0.1715, 0.3364, 0.9625], ["O", 0.312, 0.9557, 0.8695], ["Mg", 0.6294, 0.7391, 0.8417], ["N", 0.9949, 0.6583, 0.6108], ["Mg", 0.3601, 0.8667, 0.7828], ["O", 0.2906, 0.7488, 0.8228], ["N", 0.4667, 0.3137, 0.8507], ["O", 0.9226, 0.4284, 0.9136], ["Mg", 0.0186, 0.8216, 0.9432], ["O", 0.3272, 0.657, 0.9619], ["O", 0.8287, 0.6645, 0.9591], ["O", 0.671, 0.8126, 0.964], ["O", 0.6923, 0.1669, 0.6709], ["O", 0.765, 0.7878, 0.8109], ["N", 0.1766, 0.2291, 0.6771], ["O", 0.1978, 0.3017, 0.8471], ["Mg", 0.3509, 0.441, 0.7524], ["Mg", 0.1008, 0.1523, 0.7513], ["O", 0.6184, 0.2195, 0.8999], ["Mg", 0.869, 0.9531, 0.8804], ["O", 0.2914, 0.6625, 0.6185], ["Mg", 0.8158, 0.4853, 0.9421], ["Mg", 0.8689, 0.818, 0.7375], ["Mg", 0.9813, 0.8198, 0.6399], ["Mg", 0.3666, 0.3872, 0.8231], ["Mg", 0.8736, 0.3271, 0.7325], ["Mg", 0.5408, 0.7434, 0.7454], ["Mg", 0.6519, 0.1545, 0.9374], ["Hf", 0.6466, 0.3656, 0.8329], ["O", 0.3444, 0.053, 0.6923], ["Mg", 0.1529, 0.3865, 0.6963], ["O", 0.1469, 0.8469, 0.6585], ["N", 0.6459, 0.2149, 0.7348], ["O", 0.1015, 0.493, 0.6643], ["O", 0.5692, 0.0067, 0.7808], ["Mg", 0.265, 0.1909, 0.8699], ["O", 0.7891, 0.4636, 0.8629], ["Mg", 0.827, 0.5207, 0.6397]]}, "definitions": "The barrier for holes is the channel's valence edge less the insulator's, and that for electrons is the insulator's conduction edge less the channel's. By our own rule, the glass's valence edge passes over one filled level for every 20 anions, which in oxides usually puts it 0.2 to 0.7 eV under the highest, and with nitrogen can put it further. Its conduction edge passes over up to as many empty levels that are spread over fewer than ten atoms.", "run_times": ["r²SCAN and HSE06 on the channel's crystal (4 atoms): 11 s on 16 vCPUs (Intel Xeon).", "melt, quench and vibrations of the glass with PET-MAD, 6 runs (135 atoms): 2,556 to 2,738 s each on 4 vCPUs (AMD EPYC).", "r²SCAN relaxation of the glass in the DFT code, 6 runs (135 atoms): 140 to 1,741 s each on 16 vCPUs (AMD EPYC, Intel Xeon).", "levels of the glass in the DFT code, once with HSE06 and twice with dielectric-dependent PBE0, 6 runs (135 atoms): 454 to 996 s each on 16 vCPUs (AMD EPYC, Intel Xeon).", "melt and quench of the insulator on the channel with PET-MAD, 10 runs (313 atoms): 1,336 to 3,132 s each on 16 vCPUs (AMD EPYC).", "r²SCAN relaxation of the stack in the DFT code, 10 runs (403 atoms): 524 to 1,206 s each on 16 vCPUs (AMD EPYC, Intel Xeon)."]}